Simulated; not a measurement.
{"formula": "La2MgIrO6", "space_group": "P2_1/c", "property": "surface energy and band edges", "of": {"face": "(0 1 0)", "termination": "2 O, with La at 0.93 Å beneath it as cut"}, "method": {"name": "r²SCAN on a slab", "program": "dft", "known_error": "Magnets with a gap are untested, and on ten faces of other crystals ionisation energies were on average 0.8 eV too low in r²SCAN and 0.4 eV off in HSE06, and up to 1.7 and 1.1 too low."}, "notes": ["Those differ slightly, which adds to the error of any difference between the runs, and can by itself fail a check.", "The slab was started in the crystal's magnetic order, and no other was tried at the face.", "The moments are sizes, for each element's outermost atoms, however deep those lie. Each is within a sphere whose radius is about 0.4 of its atom's shortest bond, so a change in that bond at the face changes the value by that alone.", "The cut breaks 15.7 La–O (2.50 to 3.17 Å), 4.5 Ir–O (2.00 Å) and 4.5 Mg–O (2.05 Å) bonds per nm², for the two new faces together.", "The slab's atoms weren't shaken in DFT, so any distortion that orders the orbitals at the face may have been missed. In our tests with a U on six faces whose ions have a choice of orbitals, shaking lowered two surface energies, by 12 and 23%.", "The slab is bare and stoichiometric. A learned potential (PET-OMat) chose its cut and starting positions, from which r²SCAN relaxed it, with its middle held. A reconstruction may have been missed.", "The remaining notes are on the crystal's structure and ground state.", "The ground state's band edges weren't searched for again with spin–orbit coupling, so its gap with that may be too wide. The ground state's two gaps alone don't show whether spin–orbit coupling has inverted the bands.", "The magnetic orders were compared without spin–orbit coupling, which is strong on Ir, and can change which is lowest.", "r²SCAN can choose the wrong magnetic order, or give one to a crystal that really has none."], "caution": "Some of these results are doubtful; see the notes after them.", "values": {"surface_energy_J_per_m2": 1.48, "ionisation_energy_eV": 4.49, "electron_affinity_eV": 4.2, "tensile_surface_stress_averaged_over_directions_N_per_m": 1.6, "outer_atoms_move_out_from_slab_middle_A": {"O": {"least": -0.3, "greatest": -0.12}}, "moment_within_spheres_of_topmost_atoms_μB": {"Ir": 0.43}, "their_moment_within_spheres_in_the_crystal_μB": {"Ir": 0.45}}, "structure": {"cell": {"a": 5.542, "b": 5.593, "c": 9.712, "beta": 124.29}, "sites": [["La", "4e", 0.2428, 0.0428, 0.7489], ["Mg", "2a", 0, 0, 0], ["Ir", "2d", 0.5, 0, 0.5], ["O", "4e", 0.1703, 0.2054, 0.4574], ["O", "4e", 0.2524, 0.7126, 0.4561], ["O", "4e", 0.3283, 0.0177, 0.2492]], "relaxed_in": "r²SCAN", "starting_structure": "a calculated one from the Materials Project", "slab": {"atoms": 120, "thickness_A": 16.8, "surface_cell": {"a": 8.02, "b": 11.08, "gamma": 90.5}}}, "ground_state": {"method": "r²SCAN", "program": "dft", "energy_above_hull_meV_per_atom": 0, "magnetic_order": "antiferromagnetic"}, "notes_on_the_results": {"notes": ["A calculation of the band edges in HSE06 failed, since the slab's spins changed in one of its runs.", "The values leave out spin–orbit coupling, which takes the crystal's gap from 0.29 to 0.21 eV, and can move both band edges. If it inverts the bands, the real face may have states that cross the gap.", "Another cut of this face gives 1.57 J/m².", "The remaining notes are on the crystal's structure and ground state.", "Without a U, the gap in r²SCAN of a compound with moments on an open d shell can be several times too narrow.", "Spin–orbit coupling takes the ground state's largest spin moment from 0.44 to 0.27 μB."]}, "run_times": {"this_property": ["The learned potential PET-OMat, first guess at the structure, which DFT may not use (40 atoms): 11 s on 4 vCPUs (AMD EPYC).", "The learned potential PET-OMat, screening and relaxations of candidate slabs, 4 runs: from 2.5 min (at most 96 atoms, 1 face) to 7.6 min (at most 200 atoms, 8 faces) on 16 vCPUs, summing to 17 min.", "r²SCAN relaxation in a fixed cell, 8 runs (6 k-points, spin-polarised, cell with vacuum): from 2.7 min (80 atoms, 9 steps) to 6.2 min (120 atoms, 8 steps) on 16 vCPUs (AMD EPYC), summing to 38 min.", "r²SCAN single point, 15 runs (spin-polarised): from 43 s (40 atoms, 72 k-points) to 8.0 min (120 atoms, 12 k-points, cell with vacuum) on 16 vCPUs (AMD EPYC), summing to 50 min.", "r²SCAN single point with band energies, 6 runs (spin-polarised): from 17 s (40 atoms, 16 k-points, bands at 1 k-point) to 11 min (120 atoms, 12 k-points, bands at 17 k-points, cell with vacuum) on 16 vCPUs (AMD EPYC), summing to 44 min.", "HSE06 single point with band energies (40 atoms, 16 k-points, bands at 1 k-point, spin-polarised): 82 s on 32 vCPUs (AMD EPYC).", "HSE06 single point, 4 runs (80 atoms, spin-polarised, cell with vacuum): from 2.4 h (4 k-points) to 4.0 h (6 k-points) on 32 vCPUs (AMD EPYC), summing to 13 h.", "r²SCAN single point (120 atoms, 16 k-points, spin-polarised, cell with vacuum): 1.7 h on 16 vCPUs (AMD EPYC).", "r²SCAN single point, with its SCF unconverged, 2 runs (120 atoms, 49 k-points, spin-polarised, cell with vacuum): 3.5 to 6.4 h each on 32 vCPUs (AMD EPYC).", "r²SCAN single point, out of memory (120 atoms, 49 k-points, spin-polarised, cell with vacuum): 3 s on 32 vCPUs (AMD EPYC).", "Together these used 800 vCPU-hours.", "These runs were for 5 cuts of its faces together."]}}